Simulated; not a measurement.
{"formula": "Cs2Hg6S7", "space_group": "P4_2nm", "property": "relaxed structure and ground state", "method": {"name": "optB86b-vdW", "program": "VASP 6.6.1", "in_general": "The crystal is relaxed with density functional theory in VASP, a plane-wave PAW code, using optB86b-vdW, a nonlocal van der Waals functional, with spin. DFT starts from a learned potential's guess (PET-MAD or PET-OMat) where that lies near the starting structure, and from the starting structure too where the guess goes far. A few collinear magnetic orders are tried wherever a moment survives, and the relaxation keeps the starting symmetry unless such an order lowers it. All this is at 0 K, for perfectly ordered crystals, without zero-point energy, spin–orbit coupling or a Hubbard U. VASP gives the energies, forces and stresses, and our own optimiser moves the atoms and the cell, with the stress corrected for the finite cutoff."}, "structure": {"cell": {"a": 14.077, "c": 4.191}, "sites": [["Cs", "4c", 0.17, 0.17, 0], ["Hg", "4c", 0.4015, 0.4015, 0.1009], ["Hg", "8d", 0.0746, 0.6519, 0.0062], ["S", "2a", 0, 0, 0.2727], ["S", "4c", 0.3166, 0.3166, 0.5026], ["S", "8d", 0.0215, 0.305, 0.5055]], "relaxed_in": "optB86b-vdW", "starting_structure": "a measured one from the Crystallography Open Database", "before_relaxation": {"space_group": "P4_2nm", "cell": {"a": 14.063, "c": 4.189}, "sites": [["Cs", "4c", 0.1689, 0.1689, 0], ["Hg", "4c", 0.4008, 0.4008, 0.1013], ["Hg", "8d", 0.0741, 0.6525, 0.0085], ["S", "2a", 0, 0, 0.2851], ["S", "4c", 0.3172, 0.3172, 0.5038], ["S", "8d", 0.0207, 0.308, 0.5071]]}}, "values": {"volume_Å3_per_atom": 27.68, "density_g_per_cm3": 6.77, "formation_energy_eV_per_atom": -0.458, "band_gap_eV": 0.66, "least_direct_gap_eV": 0.66, "magnetic_order": "none"}, "measured": ["Measured at 215 K: a = 14.063 Å and c = 4.189 Å (Bugaris and Ibers, Acta Crystallographica E, 2008; COD 2219453). The relaxed volume is 0.2% larger. In the measured cell, the relaxed fractional coordinates put every atom within 0.05 Å of its measured place."], "notes_on_the_results": {"notes": ["Relaxed Cs₂Hg₆S₇: space group P4_2nm, 30 atoms in the primitive cell, 27.68 Å³ per atom, 6.77 g/cm³", "Neighbours: Cs has 7 S at 3.50 to 3.60 Å. Hg1 has 3 S (2 at 2.39 and 1 at 3.02 Å, the nearest two 170° apart) [HgS₃, flat, with angles of 89, 101 and 170°; 3 more S at 3.39 to 3.43 Å]. Hg2 has 4 S (1 at 2.50, 2 at 2.57 and 1 at 2.78 Å) [HgS₄, with angles of 95 to 122°]. S1 has 2 Hg at 2.39 Å (110° apart) and 2 Cs at 3.57 Å. S2 has 4 Hg (1 at 2.39, 2 at 2.78 and 1 at 3.02 Å) and 2 Cs at 3.59 and 3.60 Å. S3 has 3 Hg (1 at 2.50 and 2 at 2.57 Å) and 2 Cs at 3.50 and 3.53 Å. The shortest Hg–Hg distance is 3.92 Å.", "Formation energy: −0.458 eV per atom, from bcc Cs (space group Im-3m), β-Hg (space group I4/mmm; optB86b-vdW puts this form 20 meV per atom lower than α-Hg) and orthorhombic S₈ (space group Fddd).", "Magnetism: no moments survive from a start with parallel spins.", "Band gap (optB86b-vdW): 0.66 eV, direct, at Γ."]}, "run_times": {"this_calculation": ["VASP, optB86b-vdW single point, 2 runs (30 atoms): 4.2 min (6 k-points, spin-polarised, light settings) and 7.4 min (32 k-points) on 32 vCPUs (AMD EPYC).", "The learned potential PET-OMat, finite-difference Hessian to precondition DFT's relaxation (30 atoms): 11 s on 4 vCPUs (AMD EPYC).", "VASP, optB86b-vdW relaxation (30 atoms, 12 k-points, 4 steps): 12 min on 32 vCPUs (AMD EPYC).", "VASP, optB86b-vdW single point with band energies (30 atoms, 32 k-points, bands at 68 k-points): 16 min on 32 vCPUs (AMD EPYC).", "Together these used 22 vCPU-hours."]}}